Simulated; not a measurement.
{"series": "Substitutional N at the 30° Shockley partial in diamond-cubic elements", "what_changes": "the host", "about": "These values are gathered from the members' own records, and the series may have further members that aren't given here. A pair of members is compared in the methods that have both. The methods disagree on it if two put it in opposite orders, each by more than any stated margin, and it's otherwise too close to tell if one is within that margin. Signs are counted likewise. A percentage is null where the mean size is within the margin. Agreement between methods doesn't show that they're right.", "quantities": [{"quantity": "the binding energy at the best place found, with the Fermi level at mid-gap unless a note says otherwise, in eV (positive for attraction)", "methods_and_checks": ["Plane-wave PAW DFT, on periodic arrays of dislocations 1 to 4 nm apart. r²SCAN relaxed the structures, and the other methods are single points. This kind of calculation missed its small check against measurements. In Si, r²SCAN binds neutral O 44% and neutral B 90% more strongly than measured, and neutral Au 53% more weakly, though measurements average over sites. A weaker check of sites, mostly against images of nitride alloys, passed with 9 of 10: in eight cases in GaN, AlN and diamond (four from one experiment) r²SCAN puts the solute on the observed side of the core, as its size alone would, and in GaN it picks the dislocation that gathers more Al, but not the one that gathers more Mg. Binding energies in other hosts, and the charge levels, are unchecked."], "members": [{"member": "diamond", "note": "Its charge is 0 at the core and +1 in the perfect crystal.", "r²SCAN": 2.33, "HSE06": 2.11, "dielectric-dependent r²SCAN hybrid": 2.38}, {"member": "Si", "r²SCAN": 1.27, "HSE06": 1.27, "dielectric-dependent r²SCAN hybrid": 1.3}, {"member": "Ge", "note": "Its charge is −1 at the core and −1 in the perfect crystal. Its record lists doubts.", "r²SCAN": 1.18, "HSE06": 1.23, "dielectric-dependent r²SCAN hybrid": 1.2}], "agreement": {"margin": 0.03, "all methods": {"on_each_member's_sign": {"agree": 3, "disagree": 0}, "on_each_pair's_order": {"agree": 3, "disagree": 0}}, "HSE06 against r²SCAN": {"on_each_member's_sign": {"agree": 3, "disagree": 0}, "on_each_pair's_order": {"agree": 3, "disagree": 0}, "mean_difference": -0.0567, "mean_absolute_difference_as_percent_of_the_mean_size": 5.6, "mean_absolute_difference_in_changes_between_members_as_percent_of_their_mean_size": 23.5}, "dielectric-dependent r²SCAN hybrid against r²SCAN": {"on_each_member's_sign": {"agree": 3, "disagree": 0}, "on_each_pair's_order": {"agree": 3, "disagree": 0}, "mean_difference": 0.0333, "mean_absolute_difference_as_percent_of_the_mean_size": 2.1, "mean_absolute_difference_in_changes_between_members_as_percent_of_their_mean_size": 2.6}}}]}